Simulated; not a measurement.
{"formula": "Y4AuZn3", "space_group": "P4/mmm", "property": "orbital make-up of the electronic states", "method": {"name": "r²SCAN, with Löwdin's projections of the states", "program": "our DFT code", "known_error": "In our tests on 61 crystals, our DFT code and VASP agreed within 0.05 eV on a centre and 1 point on a share nine times in ten, but another choice of orbitals often changes a share by 10 to 60% of itself, and typically moves a centre by 0.1 eV, or by 0.3 for an early metal's d and 0.7 for a metal's p."}, "notes": ["Our DFT code projects the states on free atoms' orbitals, made orthogonal by Löwdin's method, and our own script averages over energy, so counts and shares are approximate.", "A shell's centre is the mean energy of the middle 80% of its filled states, over all its element's atoms, and its marks are the means around their 10% and 90% points. Its count includes its share of the bonds, so a formally empty shell has one too.", "In our tests against measurement (in arXiv:1505.05245 and arXiv:2007.11150), r²SCAN put the d states of Zn and Cd 1.6 to 3.2 eV too high.", "Energies are from the Fermi level, and states are counted down to −12 eV, or −17 for Y 4d and Zn 3d. A shell may have gaps between its marks, so its centre is a mean and needn't be a level. Weight in a distant band can pull a mark far out, and the centre too.", "Densities of states are of both spins, and are converged to about 5%, except beside narrow peaks and in dips. Those at the Fermi level are averaged over about 0.1 eV, so beside a steep edge they take in its tail.", "The rest of the states lies in shells that aren't named, such as most elements' outer s, or in no orbital, as between the atoms. Most metals' empty p shells aren't projected on, so their neighbours' counts and shares take in part of that weight.", "The d shell of Y is wide enough to take in part of the neighbours' states, so its weight in the filled states and at the Fermi level can be too high.", "These states are calculated without spin–orbit coupling, which would split Au 5d."], "structure": {"cell": {"a": 3.574, "c": 14.227}, "sites": [["Y", "2g", 0, 0, 0.1254], ["Y", "2g", 0, 0, 0.3751], ["Au", "1c", 0.5, 0.5, 0], ["Zn", "1d", 0.5, 0.5, 0.5], ["Zn", "2h", 0.5, 0.5, 0.2534]], "relaxed_in": "r²SCAN", "starting_structure": "a calculated one from the Alexandria database"}, "values": {"filled_shells": {"Y 4d": {"electrons_per_atom": 2.4, "centre_eV": -1.92, "lower_mark_eV": -5.1, "upper_mark_eV": -0.3}, "Au 5d": {"electrons_per_atom": 9.6, "centre_eV": -5.13, "lower_mark_eV": -5.6, "upper_mark_eV": -4.3}, "Zn 3d": {"electrons_per_atom": 9.9, "centre_eV": -7.2, "lower_mark_eV": -7.3, "upper_mark_eV": -7.1}}, "states_at_the_fermi_level_per_eV_per_atom": 0.78, "mean_states_per_eV_per_atom_in_ranges_from_the_fermi_level": {"−1.5 to 0 eV": 0.65, "−0.3 to 0 eV": 0.7, "0 to 0.3 eV": 0.74, "0 to 1.5 eV": 0.69}, "shares_at_the_fermi_level_percent": {"Y 4d": 72, "Au 5d": 1, "Zn 3d": 1, "the rest": 26}, "states_at_the_fermi_level_per_eV_per_atom_of_its_element": {"Y 4d": 1.13, "Au 5d": 0.063, "Zn 3d": 0.02}}, "ground_state": {"method": "r²SCAN", "program": "our DFT code", "energy_above_hull_meV_per_atom": 8, "magnetic_order": "none"}, "notes_on_the_results": {"notes": ["Within 1.5 eV of the Fermi level the density of states, per eV and atom and averaged over about 0.1 eV, is highest (1.26) at the upper end of that range. Within 1.5 eV of the Fermi level it is lowest (0.31) at +1.00 eV."]}, "run_times": {"this_property": ["Our DFT code, r²SCAN single point with density of states (8 atoms, 300 k-points, 1,620-point k-mesh for the density of states): 14 s on 16 vCPUs (AMD EPYC)."]}}